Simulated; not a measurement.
{"formula": "La2Pt2O7", "space_group": "Fd-3m", "property": "Seebeck coefficient against doping and temperature", "of": {"carriers": "electrons"}, "method": {"name": "Boltzmann equation at a constant relaxation time, on r²SCAN's bands with spin–orbit coupling", "program": "The DFT code and BoltzTraP2 26.3.1", "known_error": "In our only tests with gaps over 1 eV in r²SCAN, on three oxides and TiCoSb, whose gaps reach 2.2 eV, it fell short of all 14 measured coefficients, typically by a third."}, "notes": ["BoltzTraP2 interpolated the bands from 38 k-points that symmetry leaves distinct, and misses further points near the edges by about 1 meV.", "Each mass is that of one parabolic band with as many electrons and the same conductivity or Seebeck coefficient. Those are of the electrons alone, and count the undoped crystal's own among them.", "While one sign of carrier conducts, the coefficient depends on how the relaxation time changes with energy, and not on its length. The second set of values has scattering in proportion to the density of states, which in doped crystals missed measurements by more, nearly always falling short, and sometimes had the wrong sign.", "The highest power factor is sought among the dopings of 10¹⁷ to 10²¹ per cm³ that give the coefficient the carriers' own sign, and leave the Fermi level within 0.5 eV of the gap.", "Doping only moves the Fermi level in the static crystal's bands, which is crude at 10²¹ per cm³. Phonon drag and polarons are left out, and whether the crystal can be so doped or so heated isn't calculated.", "The remaining notes are on the crystal's structure and ground state.", "In our tests on compounds of Rh, Ir, Pd, Pt or Au with oxygen or a halogen, the gap in r²SCAN was typically 30 to 50% narrower than HSE06's, which may itself be too wide."], "caution": "Some of these results are doubtful; see the notes after them.", "values": {"net_doping_per_cm3": [1e+18, 1e+19, 1e+20, 1e+21], "seebeck_coefficient_microvolt_per_K": {"300 K": [-559, -362, -176, -51], "600 K": [-650, -452, -259, -96], "900 K": [-644, -504, -309, -130]}, "seebeck_coefficient_with_scattering_by_density_of_states_microvolt_per_K": {"300 K": [-508, -312, -133, -22], "600 K": [-596, -398, -206, -48], "900 K": [-612, -446, -251, -75]}, "conductivity_over_relaxation_time_1e18_per_ohm_m_s": {"300 K": [0.026, 0.26, 2.5, 22], "600 K": [0.024, 0.24, 2.3, 21], "900 K": [0.029, 0.22, 2.1, 19]}, "undoped_seebeck_coefficient_microvolt_per_K": {"600 K": -881, "900 K": -601}, "undoped_seebeck_coefficient_with_scattering_by_density_of_states_microvolt_per_K": {"600 K": -970, "900 K": -645}, "undoped_conductivity_over_relaxation_time_1e18_per_ohm_m_s": {"600 K": 0.00023, "900 K": 0.015}, "undoped_carriers_of_each_sign_per_cm3": {"600 K": 9100000000000000.0, "900 K": 6.4e+17}, "fermi_level_above_the_conduction_band_bottom_eV": {"300 K": [-0.1, -0.04, 0.03, 0.2], "600 K": [-0.26, -0.14, -0.02, 0.18], "900 K": [-0.43, -0.27, -0.08, 0.16]}, "conductivity_mass_in_electron_masses": {"300 K": [1.1, 1.1, 1.1, 1.3], "600 K": [1.2, 1.2, 1.2, 1.4], "900 K": [1.3, 1.3, 1.3, 1.5]}, "seebeck_mass_in_electron_masses": {"300 K": [1.7, 1.7, 1.7, 1.7], "600 K": [1.7, 1.7, 1.7, 1.7], "900 K": [1.7, 1.7, 1.7, 1.7]}, "highest_power_factor_over_relaxation_time_1e10_W_per_m_K2_s": {"300 K": 8.1, "600 K": 21, "900 K": 33}, "doping_at_that_power_factor_per_cm3": {"300 K": 2e+20, "600 K": 4e+20, "900 K": 7e+20}, "seebeck_coefficient_at_that_power_factor_microvolt_per_K": {"300 K": -136, "600 K": -146, "900 K": -160}, "gap_of_these_bands_eV": 1.17}, "structure": {"origin_choice": 2, "cell": {"a": 10.541}, "sites": [["La", "16c", 0, 0, 0], ["Pt", "16d", 0.5, 0.5, 0.5], ["O", "8a", 0.125, 0.125, 0.125], ["O", "48f", 0.4188, 0.125, 0.125]], "relaxed_in": "r²SCAN", "starting_structure": "a calculated one from the Materials Project"}, "ground_state": {"method": "r²SCAN", "program": "dft", "energy_above_hull_meV_per_atom": 1, "magnetic_order": "none"}, "notes_on_the_results": {"notes": ["The undoped crystal's own electrons and holes change the coefficient by 10 μV/K or more up to 10¹⁸ per cm³ at 900 K, and the second set's often at heavier doping and lower temperature too. Those values hang on the gap, and on giving electrons and holes the same relaxation time. r²SCAN usually makes a gap too narrow. HSE06 gives these bands a gap of 2.43 eV.", "The bands have a gap of 1.17 eV, against a gap of 1.25 eV without spin–orbit coupling. r²SCAN puts empty f bands too low and filled ones too high, so these results would be unreliable if the narrow f bands of La lay near a band edge, which this calculation doesn't tell.", "Within 0.3 eV of their bottom, the conduction bands have minima at Γ (one valley, shared by 2 bands).", "The undoped values hang on the gap, and the coefficient above all on the assumption that electrons and holes have the same relaxation time. At 600 K they hold only for a perfect crystal, since a real one's defects can outnumber so few carriers. At 600 K the coefficient can be tens of μV/K off, since the sums count no state over 18 kT from the Fermi level. At 300 K the gap is too wide for the sums to give them."]}, "run_times": {"this_property": ["r²SCAN+SOC single point with band energies, 3 runs (22 atoms, 3×3×3 k-mesh): from 9 s (bands at 3 k-points) to 29 s (bands at 61 k-points) on 16 vCPUs (AMD EPYC), summing to 51 s.", "BoltzTraP2, band interpolation and Boltzmann transport (22 atoms, 13 bands, 38 irreducible k-points): 5 s on 4 vCPUs (Intel Xeon).", "BoltzTraP2, band interpolation and search for valleys (22 atoms, 13 bands, 38 irreducible k-points): 2 s on 4 vCPUs (Intel Xeon).", "Together these used 14 vCPU-minutes."]}}